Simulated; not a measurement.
{"formula": "BaSrNi4Sn2", "space_group": "P-6m2", "property": "Mössbauer parameters", "of": {"nucleus": "119Sn"}, "method": {"name": "r²SCAN", "program": "dft", "known_error": "In our tests its isomer shifts missed 27 measured ones by 0.12 mm/s on average, and its splittings were typically a quarter off, and too large for tin(II)."}, "notes": ["The parameters are for atoms at rest. Velocities are for the γ ray of 23.87 keV. The splitting has the sign of eQVzz, for the excited level's tabulated quadrupole moment Q of −132 mb (Stone, IAEA, INDC(NDS)-0833, 2021).", "The isomer shift is against CaSnO₃ or SnO₂, from the density at the nucleus by a straight line that is fitted to the measured shifts of 27 sites. How well it ranks similar crystals hasn't been tested.", "Spin–orbit coupling is left out, which can move the gradients at and beside Sn. In our tests it moved some heavy elements' by next to nothing, and Bi's in Bi₂Se₃ by over half."], "values": {"sites": {"Sn": {"isomer_shift_mm_per_s": 1.55, "quadrupole_splitting_mm_per_s": -1.69, "Vzz_1e21_V_per_m2": 20.4, "asymmetry": 0, "Vzz_axis": "along c"}}}, "structure": {"cell": {"a": 4.366, "c": 10.86}, "sites": [["Ba", "1a", 0, 0, 0], ["Sr", "1d", "1/3", "2/3", 0.5], ["Ni", "2g", 0, 0, 0.286], ["Ni", "2h", "1/3", "2/3", 0.2283], ["Sn", "2i", "2/3", "1/3", 0.259]], "relaxed_in": "r²SCAN", "starting_structure": "a calculated one from the Open Quantum Materials Database"}, "ground_state": {"method": "r²SCAN", "program": "dft", "energy_above_hull_meV_per_atom": 102, "magnetic_order": "none"}, "notes_on_the_results": {"notes": ["By Löwdin's projections, Sn's valence shell holds 1.37 s and 3.28 p electrons, of which the p orbital along the axis of Vzz holds 1.04 electrons, and the two across it 1.12 each on average. These counts move charge from anions to cations, so they compare only between sites with like neighbours, and to about 0.03 electron. In our tests an imbalance of under 0.2 electron followed the gradient poorly. In a few test crystals an s electron was worth about +3.6 mm/s of shift, and a p electron −0.4."]}, "run_times": {"this_property": ["r²SCAN single point with electric field gradients (8 atoms, 2,888 k-points): 23 s on 16 vCPUs (AMD EPYC).", "r²SCAN single point with electric field gradients (8 atoms, 1,350 k-points): 83 s on 4 vCPUs (Intel Xeon).", "r²SCAN single point (8 atoms, 605 k-points): 30 s on 4 vCPUs (AMD EPYC).", "Together these used 14 vCPU-minutes."]}}